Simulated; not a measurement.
{"formula": "Ti2V3Fe", "space_group": "R-3m", "property": "magnetic ground state among collinear orders", "method": {"name": "r²SCAN", "program": "dft", "known_error": "On metals of V to Ni other than oxides and halides in our tests, it told rightly whether a magnet has a net moment or is an antiferromagnet in 82 of 96, made strong magnets' net moments 14% too large on average, and gave moments to 13 of 22 that have no magnetic order. Its competing phases and elements may have used any of our builds. Put on one zero, their energies agreed within 0.13 meV per atom in nine of ten, but about one magnetic run in fifty ended in another state."}, "notes": ["The moments are spins alone, and a site's is that within a sphere whose radius is about 0.4 of its atom's shortest bond.", "r²SCAN puts the magnetic metals Cr, Fe and Co too low in energy beside many of their compounds, so one that has been made can seem unstable, most of all where that element is among its competing phases.", "Plain r²SCAN's moments in the antiferromagnetic metals that we tested were about right where the measured ones are large, but 1 to 2 μB too high where those are about 2 μB or less. Plain r²SCAN also gives moments, small or large, to many metals that have no magnetic order."], "caution": "Some of these results are doubtful; see the notes after them.", "structure": {"cell": {"a": 5.029, "c": 11.535}, "sites": [["Ti", "6c", 0, 0, 0.3749], ["V", "9d", 0.5, 0, 0.5], ["Fe", "3a", 0, 0, 0]], "relaxed_in": "r²SCAN", "starting_structure": "a guess, made by putting other elements into another crystal's structure, and relaxing or resizing it with learned potentials"}, "values": {"magnetic_order": "antiferromagnetic", "kind_of_order_is_decided_in_this_method": false, "net_moment_μB_per_formula_unit": 0.0, "site_moments_μB": {"Ti": [0.08, -0.08], "Fe": [0.56, -0.56]}, "list_of_orders": [{"order": "the ground state's order (spins opposed in all of the Fe–Fe pairs at 4.81 Å)", "energy_meV_per_magnetic_atom": -1.1}, {"order": "no moments", "energy_meV_per_magnetic_atom": 0}]}, "ground_state": {"method": "r²SCAN", "program": "dft", "energy_above_hull_meV_per_atom": 10}, "notes_on_the_results": {"notes": ["By their coarse meshes of k-points, the list's energies can be several meV off.", "The magnetic order is undecided, since the lowest states are too close to rank with confidence. The values are for one of them. Spins are opposed in all of the Fe–Fe pairs at 4.82 Å and in none at 5.03 Å. The spins form alternating (001) layers, 3.8 Å apart. DFT often gives a metal weak moments that the real one lacks, so this one's may not be real.", "This is the lowest state found from 16 collinear starts. The list's distances and energies, per Fe, are from rougher runs with fewer k-points, on the structure relaxed from parallel spins. With the two compared states relaxed and with the full k-points, this state lies 1.9 meV per Fe below the state without moments."]}}